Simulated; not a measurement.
{"series": "Wet etching by HF, with 3 further water molecules: Si–H, with F or GeH₃ on the centre", "what_changes": "the number of GeH₃ groups on the centre", "about": "These values are gathered from the members' own records, and the series may have further members that aren't given here. A pair of members is compared in the methods that have both. The methods disagree on it if two put it in opposite orders, each by more than any stated margin, and it's otherwise too close to tell if one is within that margin. Signs are counted likewise. A percentage is null where the mean size is within the margin. Agreement between methods doesn't show that they're right.", "quantities": [{"quantity": "the free-energy barrier at 25 °C, in kJ/mol, as the largest rise from the separate reactants, their complex or an intermediate", "methods_and_checks": ["Each cluster is a free molecule, whose name gives the bond that breaks after a dash, or as atoms 1 and 2 of its SMILES, and one step's rate isn't a film's etch rate. The functionals' values are def2-TZVPD single points by PySCF 2.15.1, in SMD water unless another continuum is named, on B3LYP-D4's structures, which a learned potential proposed, and with B3LYP-D4's vibrations. Any CCSD(T) is Psi4 1.11's DLPNO, with MP2's correction to the basis limit and ωB97M-V's solvation. The separate reactants are the cluster alone, and the etchant with its waters, each at 1 mol/L but for water, which is pure. Every method's barrier is along the path whose top is the lowest found by ωB97M-V, though it may start from a minimum beside that path, and every method's highest free energy is on that same path, which needn't be the lowest by the other methods. These calculations missed their check against measurements. ωB97M-V's barriers are 13 kJ/mol (17%) off on average for molecules in water, and order 49 of 53 clearly different pairs rightly, but its differences are about as far off as the measured ones are large. Against films' etch rates it's 27 kJ/mol (30%) off for Si, Ge and their compounds, and 44 (54%) too low for metals' oxides. It orders only 24 of 35 clear pairs of films rightly, and wrongly makes nitride faster than silica in dilute HF, and Ge slower than Si in H₂O₂."], "members": [{"member": "SiF₃–H", "note": "Associative.", "ωB97M-V": 48.3, "PBE0-D3(BJ)": 48.2, "r²SCAN-D4": 34.2, "LC-ωPBE-D3(BJ)": 47.8, "CCSD(T)": 59.6, "ωB97M-V in C-PCM": 60.7}, {"member": "Si(GeH₃)F₂–H", "note": "Associative.", "ωB97M-V": 56.1, "PBE0-D3(BJ)": 50.3, "r²SCAN-D4": 34.3, "LC-ωPBE-D3(BJ)": 60.6, "CCSD(T)": 62.4, "ωB97M-V in C-PCM": 60.6}, {"member": "Si(GeH₃)₂F–H", "note": "Associative.", "ωB97M-V": 64.5, "PBE0-D3(BJ)": 58.6, "r²SCAN-D4": 46.0, "LC-ωPBE-D3(BJ)": 67.2, "ωB97M-V in C-PCM": 71.7}, {"member": "Si(GeH₃)₃–H", "note": "Associative.", "ωB97M-V": 87.1, "PBE0-D3(BJ)": 84.9, "r²SCAN-D4": 81.5, "LC-ωPBE-D3(BJ)": 92.5, "ωB97M-V in C-PCM": 104.1}], "agreement": {"margin": 4.0, "all methods": {"on_each_member's_sign": {"agree": 4, "disagree": 0}, "on_each_pair's_order": {"agree": 5, "disagree": 0, "too_close_to_tell": 1}}, "PBE0-D3(BJ) against ωB97M-V": {"on_each_member's_sign": {"agree": 4, "disagree": 0}, "on_each_pair's_order": {"agree": 5, "disagree": 0, "too_close_to_tell": 1}, "mean_difference": -3.5, "mean_absolute_difference_as_percent_of_the_mean_size": 5.5, "mean_absolute_difference_in_changes_between_members_as_percent_of_their_mean_size": 16.8}, "r²SCAN-D4 against ωB97M-V": {"on_each_member's_sign": {"agree": 4, "disagree": 0}, "on_each_pair's_order": {"agree": 5, "disagree": 0, "too_close_to_tell": 1}, "mean_difference": -15.0, "mean_absolute_difference_as_percent_of_the_mean_size": 23.4, "mean_absolute_difference_in_changes_between_members_as_percent_of_their_mean_size": 42.5}, "LC-ωPBE-D3(BJ) against ωB97M-V": {"on_each_member's_sign": {"agree": 4, "disagree": 0}, "on_each_pair's_order": {"agree": 6, "disagree": 0}, "mean_difference": 3.03, "mean_absolute_difference_as_percent_of_the_mean_size": 5.1, "mean_absolute_difference_in_changes_between_members_as_percent_of_their_mean_size": 15.6}, "ωB97M-V in C-PCM against ωB97M-V": {"on_each_member's_sign": {"agree": 4, "disagree": 0}, "on_each_pair's_order": {"agree": 5, "disagree": 0, "too_close_to_tell": 1}, "mean_difference": 10.3, "mean_absolute_difference_as_percent_of_the_mean_size": 16.1, "mean_absolute_difference_in_changes_between_members_as_percent_of_their_mean_size": 34.2}, "CCSD(T) against ωB97M-V": {"on_each_member's_sign": {"agree": 2, "disagree": 0}, "on_each_pair's_order": {"agree": 0, "disagree": 0, "too_close_to_tell": 1}, "mean_difference": 8.8, "mean_absolute_difference_as_percent_of_the_mean_size": 16.9, "mean_absolute_difference_in_changes_between_members_as_percent_of_their_mean_size": 64.1}}}, {"quantity": "the path's highest free energy above the separate reactants at 25 °C, in kJ/mol", "methods_and_checks": ["Each cluster is a free molecule, whose name gives the bond that breaks after a dash, or as atoms 1 and 2 of its SMILES, and one step's rate isn't a film's etch rate. The functionals' values are def2-TZVPD single points by PySCF 2.15.1, in SMD water unless another continuum is named, on B3LYP-D4's structures, which a learned potential proposed, and with B3LYP-D4's vibrations. Any CCSD(T) is Psi4 1.11's DLPNO, with MP2's correction to the basis limit and ωB97M-V's solvation. The separate reactants are the cluster alone, and the etchant with its waters, each at 1 mol/L but for water, which is pure. Every method's barrier is along the path whose top is the lowest found by ωB97M-V, though it may start from a minimum beside that path, and every method's highest free energy is on that same path, which needn't be the lowest by the other methods. These calculations missed their check against measurements. ωB97M-V's barriers are 13 kJ/mol (17%) off on average for molecules in water, and order 49 of 53 clearly different pairs rightly, but its differences are about as far off as the measured ones are large. Against films' etch rates it's 27 kJ/mol (30%) off for Si, Ge and their compounds, and 44 (54%) too low for metals' oxides. It orders only 24 of 35 clear pairs of films rightly, and wrongly makes nitride faster than silica in dilute HF, and Ge slower than Si in H₂O₂."], "members": [{"member": "SiF₃–H", "ωB97M-V": 47.3, "PBE0-D3(BJ)": 48.2, "r²SCAN-D4": 29.5, "LC-ωPBE-D3(BJ)": 47.8, "CCSD(T)": 59.6, "ωB97M-V in C-PCM": 60.7}, {"member": "Si(GeH₃)F₂–H", "ωB97M-V": 56.1, "PBE0-D3(BJ)": 50.3, "r²SCAN-D4": 34.3, "LC-ωPBE-D3(BJ)": 60.6, "CCSD(T)": 62.4, "ωB97M-V in C-PCM": 60.6}, {"member": "Si(GeH₃)₂F–H", "ωB97M-V": 64.5, "PBE0-D3(BJ)": 58.6, "r²SCAN-D4": 46.0, "LC-ωPBE-D3(BJ)": 67.2, "ωB97M-V in C-PCM": 71.7}, {"member": "Si(GeH₃)₃–H", "ωB97M-V": 87.1, "PBE0-D3(BJ)": 84.9, "r²SCAN-D4": 81.5, "LC-ωPBE-D3(BJ)": 92.5, "ωB97M-V in C-PCM": 104.1}], "agreement": {"margin": 4.0, "all methods": {"on_each_member's_sign": {"agree": 4, "disagree": 0}, "on_each_pair's_order": {"agree": 5, "disagree": 0, "too_close_to_tell": 1}}, "PBE0-D3(BJ) against ωB97M-V": {"on_each_member's_sign": {"agree": 4, "disagree": 0}, "on_each_pair's_order": {"agree": 5, "disagree": 0, "too_close_to_tell": 1}, "mean_difference": -3.25, "mean_absolute_difference_as_percent_of_the_mean_size": 5.8, "mean_absolute_difference_in_changes_between_members_as_percent_of_their_mean_size": 18.8}, "r²SCAN-D4 against ωB97M-V": {"on_each_member's_sign": {"agree": 4, "disagree": 0}, "on_each_pair's_order": {"agree": 6, "disagree": 0}, "mean_difference": -15.9, "mean_absolute_difference_as_percent_of_the_mean_size": 25.0, "mean_absolute_difference_in_changes_between_members_as_percent_of_their_mean_size": 38.6}, "LC-ωPBE-D3(BJ) against ωB97M-V": {"on_each_member's_sign": {"agree": 4, "disagree": 0}, "on_each_pair's_order": {"agree": 6, "disagree": 0}, "mean_difference": 3.28, "mean_absolute_difference_as_percent_of_the_mean_size": 5.1, "mean_absolute_difference_in_changes_between_members_as_percent_of_their_mean_size": 12.9}, "ωB97M-V in C-PCM against ωB97M-V": {"on_each_member's_sign": {"agree": 4, "disagree": 0}, "on_each_pair's_order": {"agree": 5, "disagree": 0, "too_close_to_tell": 1}, "mean_difference": 10.5, "mean_absolute_difference_as_percent_of_the_mean_size": 16.5, "mean_absolute_difference_in_changes_between_members_as_percent_of_their_mean_size": 34.2}, "CCSD(T) against ωB97M-V": {"on_each_member's_sign": {"agree": 2, "disagree": 0}, "on_each_pair's_order": {"agree": 0, "disagree": 0, "too_close_to_tell": 1}, "mean_difference": 9.3, "mean_absolute_difference_as_percent_of_the_mean_size": 18.0, "mean_absolute_difference_in_changes_between_members_as_percent_of_their_mean_size": 68.2}}}, {"quantity": "the free energy of the whole reaction with the neutral reagent, between separate molecules with no explicit water at 25 °C, in kJ/mol", "methods_and_checks": ["Each cluster is a free molecule, whose name gives the bond that breaks after a dash, or as atoms 1 and 2 of its SMILES, and one step's rate isn't a film's etch rate. The functionals' values are def2-TZVPD single points by PySCF 2.15.1, in SMD water unless another continuum is named, on B3LYP-D4's structures, which a learned potential proposed, and with B3LYP-D4's vibrations. Any CCSD(T) is Psi4 1.11's DLPNO, with MP2's correction to the basis limit and ωB97M-V's solvation. The separate reactants are the cluster alone, and the etchant with its waters, each at 1 mol/L but for water, which is pure.", "Against eight measured equilibria, ωB97M-V's net reactions are 28 kJ/mol (109%) too favourable for the four in which HF replaces a borate's OH, and 6 (47%) off on average for the rest.", "Against the NBS tables (Wagman et al., J. Phys. Chem. Ref. Data 11, Suppl. 2, 1982), ωB97M-V in SMD hydrates a lone HF 14 kJ/mol (43%) too weakly, and a water 4 kJ/mol (16%) too strongly, which by itself makes the side with HF too high."], "members": [{"member": "SiF₃–H", "ωB97M-V": -96.7, "PBE0-D3(BJ)": -89.9, "r²SCAN-D4": -107.9, "LC-ωPBE-D3(BJ)": -90.4, "CCSD(T)": -99.8, "ωB97M-V in C-PCM": -102.1}, {"member": "Si(GeH₃)F₂–H", "ωB97M-V": -121.8, "PBE0-D3(BJ)": -112.4, "r²SCAN-D4": -128.9, "LC-ωPBE-D3(BJ)": -115.3, "CCSD(T)": -121.1, "ωB97M-V in C-PCM": -124.8}, {"member": "Si(GeH₃)₂F–H", "ωB97M-V": -106.2, "PBE0-D3(BJ)": -96.0, "r²SCAN-D4": -112.0, "LC-ωPBE-D3(BJ)": -99.8, "CCSD(T)": -103.9, "ωB97M-V in C-PCM": -108.9}, {"member": "Si(GeH₃)₃–H", "ωB97M-V": -71.2, "PBE0-D3(BJ)": -61.1, "r²SCAN-D4": -76.3, "LC-ωPBE-D3(BJ)": -65.2, "CCSD(T)": -68.4, "ωB97M-V in C-PCM": -73.5}], "agreement": {"margin": 4.0, "all methods": {"on_each_member's_sign": {"agree": 4, "disagree": 0}, "on_each_pair's_order": {"agree": 6, "disagree": 0}}, "PBE0-D3(BJ) against ωB97M-V": {"on_each_member's_sign": {"agree": 4, "disagree": 0}, "on_each_pair's_order": {"agree": 6, "disagree": 0}, "mean_difference": 9.12, "mean_absolute_difference_as_percent_of_the_mean_size": 9.2, "mean_absolute_difference_in_changes_between_members_as_percent_of_their_mean_size": 6.8}, "r²SCAN-D4 against ωB97M-V": {"on_each_member's_sign": {"agree": 4, "disagree": 0}, "on_each_pair's_order": {"agree": 6, "disagree": 0}, "mean_difference": -7.3, "mean_absolute_difference_as_percent_of_the_mean_size": 7.4, "mean_absolute_difference_in_changes_between_members_as_percent_of_their_mean_size": 12.2}, "LC-ωPBE-D3(BJ) against ωB97M-V": {"on_each_member's_sign": {"agree": 4, "disagree": 0}, "on_each_pair's_order": {"agree": 6, "disagree": 0}, "mean_difference": 6.3, "mean_absolute_difference_as_percent_of_the_mean_size": 6.4, "mean_absolute_difference_in_changes_between_members_as_percent_of_their_mean_size": 1.0}, "CCSD(T) against ωB97M-V": {"on_each_member's_sign": {"agree": 4, "disagree": 0}, "on_each_pair's_order": {"agree": 6, "disagree": 0}, "mean_difference": 0.675, "mean_absolute_difference_as_percent_of_the_mean_size": 2.2, "mean_absolute_difference_in_changes_between_members_as_percent_of_their_mean_size": 12.0}, "ωB97M-V in C-PCM against ωB97M-V": {"on_each_member's_sign": {"agree": 4, "disagree": 0}, "on_each_pair's_order": {"agree": 6, "disagree": 0}, "mean_difference": -3.35, "mean_absolute_difference_as_percent_of_the_mean_size": 3.4, "mean_absolute_difference_in_changes_between_members_as_percent_of_their_mean_size": 6.0}}}]}